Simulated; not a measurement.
{"defect": "N in place of C", "passivant": "H", "place": "1.4 Å into the 4H-SiC from interface 1, the Si face, (0001), of 4H-SiC under nitrided SiO₂", "stack": "nitrided SiO₂ on the polar faces of 4H-SiC", "series": ["H beside N on the C site of 4H-SiC in a stack of nitrided SiO₂ on the polar faces of 4H-SiC, by its depth at interface 1, the Si face, (0001), of 4H-SiC under nitrided SiO₂"], "model": "The clean cell has 283 atoms and is 11.1 × 11.1 Å in the plane. It repeats 15 Å of 4H-SiC and 12 Å of amorphous SiO₂, with no vacuum. In the plane the 4H-SiC has r²SCAN's lattice constant (a = 3.078 Å). The film is one small, fully bonded network of about 2.3 g/cm³, which stands in for the glass. It has five N atoms near interface 1, but its band edges and permittivity are taken as the pure oxide's. Interface 1 has six Si–O and five Si–N bonds to the film, with one C adatom on three Si. Interface 2 has three C–Si and three C–O bonds to the film, with eight threefold N atoms in place of C. The cell is one of 48 networks that were annealed by switching bonds under a model of springs, with three H atoms on chosen sorts of site. The learned potential PET-MAD relaxed the lowest, and r²SCAN chose among eight for a low energy, a clean gap, a small field in the channel and a usual density. The cell was aged until 47 anneals and pushes with PET-MAD proposed nothing that r²SCAN put 0.01 eV lower. r²SCAN then relaxed its atoms and its period. A real interface has many local structures, and this is only one.", "method": "Plane-wave PAW DFT in our DFT code, with waves that fade out about a cutoff of 510 eV and end at 561, the one k-point (¼, ¼, ¼) and 0.01 eV of Gaussian smearing. The meta-GGA r²SCAN and the screened hybrid HSE06 each relaxed all the atoms, at a fixed lattice. The learned potential PET-MAD, which knows no charge, relaxed 54 starts of the bare defect and 142 with the passivant, and proposed their forms. Rough neutral single points, and then the relaxed states' orbitals, suggested which charges could be stable with the Fermi level between about -1.6 and 4.7 eV on HSE06's scale below. No charge past ±4 was tried, nor past ±2 in a cell that differs from the clean one only by an O atom or an added H. r²SCAN relaxed the likeliest forms, and any that were built by rule, with the charge +1, 0, −1, −2 or −3 when bare and +2, +1, 0, −1 or −2 with the passivant. In each charge that the bare defect or the passivated one held, it also relaxed any new form among the lowest two that another learned potential found from those forms and 32 or more distortions. For the bare and the passivated defect that search had two rounds, whose starts and forms are counted together, repeats included. The second had more and other distortions, and handed up to twice as many forms to r²SCAN. Since the first binding energies suggested that the two cells had settled differently, each was then also started from the other's stable states, with the passivant taken out or put in as ions. HSE06 relaxed the lowest of them, and further starts. Each charge's lowest state was then solved again with a free spin and a search for lower electronic states. A charge counts only if it stays at the defect, and its periodic images are removed by this study's own solution of Komsa and Pasquarello's model for layered dielectrics. The single points are only of the charges that HSE06 holds. So small a cell can't show a shallow level. A layer's band edges are calculated apart, in the same functional on a k-mesh, and lined up by the potential at its inner atoms. They are the bulk material's, and lack a thin layer's confinement, though a monolayer's are those of the lone sheet. A crystal's have r²SCAN's shift from spin–orbit coupling, which nothing else has, and a glass's lie in the tails of its bands. No energy has vibrations or temperature.", "known_errors": "Against 10 measured activation energies of H₂'s reaction with dangling bonds and of the H's loss, with zero-point terms, HSE06 was 0.35 eV off on average (16% of their size). That missed our marks, but beat predicting no change between like cases. The others' mean misses were: HISS 0.36 eV (17%), r²SCAN 0.39 eV (18%). At the Si and Ge of a channel, its barriers counted from H₂ in the gas were on average 0.33 eV too low (21%), and its energies to free an H atom 0.48 eV too high (18%). Some of the measured barriers count from H₂ dissolved in the oxide, which could move that first error by 0.1 eV (6%) either way. Those are all in Si, SiGe, SiC or SiO₂, and no other material's, passivant's or step's energy was checked. r²SCAN's anharmonic X–H stretches were on average 2.6% from 12 measured ones, some of them on free surfaces. That failed our check, as it did no better between like cases than predicting no change. Against 10 measured levels of dangling bonds at Si and SiC under SiO₂, HSE06 was 0.58 eV off on average (28% of the gap). That failed our check, as it did no better between like cases than predicting no change. On Si its +1/0 levels were on average 0.31 eV too low (28%), and its 0/−1 levels 0.13 eV too high (12%). On SiC those of a C adatom over a second-layer C, which may not be the measured centre, were 2.01 eV too high (62%). On the hollow site, which was tried afterwards, its +1/0 level was 0.43 eV too low (13%), and its 0/−1 level 0.92 eV too high (28%). Against 46 measured levels of main-group defects in bulk crystals, placed in the middle of such stacks' channels, HSE06 gave a value for 43, and was 0.13 eV off on average (7% of the gap). That missed our marks, but beat predicting no change between like cases. Against 24 measured levels of transition metals placed likewise, HSE06 was 0.18 eV off on average (13% of the gap). That passed our check. Against 9 measured levels in insulators, which are less surely assigned, HSE06 gave a value for 7, and was 0.54 eV off on average (8% of the insulator's calculated gap), mostly too low. That missed our marks, but beat predicting no change between like cases. Against 36 measured valence offsets at insulators, HSE06 was 0.73 eV off on average (36% of their size), mostly too low. That missed our marks, but beat predicting no change between like cases. HSE06's isotropic hyperfine couplings were a median of 22% from 9 measured ones. That missed our marks, but beat predicting no change between like cases. A 4×4 k-mesh moved r²SCAN's formation energies of seven defects by up to 0.03 eV (about 1%) in a stack on Si that is 12 Å wide, and a Si vacancy's by 0.18 eV (about 5%) in one of 11 Å. The search for forms had one round unless the method says two, and it can miss a lower one, above all in a glass. After one round, a harder search put some charge over 0.1 eV lower in r²SCAN in 18 of 70 random defects, by 0.55 eV on average (19% of those formation energies) and up to 1.3. After two, a third round did so in 8 of 50 others, by 0.47 eV on average (23% of those formation energies) and up to 1.0. A state with fewer than two unpaired electrons had our DFT code's light search for lower electronic states, and its standard one lowered none of 180 such states. In 139 defects, VASP's r²SCAN levels on the same structures differed by 0.02 eV on average (0.8% of the first layer's HSE06 gap). In 73 cases drawn at random, a wider search from another seed found a passivated form over 0.1 eV lower in r²SCAN for 21, by up to 3.44 eV (74% of its binding energy). In 69 cases, VASP's r²SCAN binding energy on the same structures differed by 0.03 eV on average (0.5%).", "notes": ["The lone interstitial: In HSE06's charge +1 it brings the new bonds Si106–H284 and C121–H284. In HSE06's charge −1 it brings the new bonds Si76–H284, Si81–H284, Si87–H284 and Si116–H284.", "At a level outside the gap of 4H-SiC, one of the two charges would in time give its carrier to those bands. It stays at the defect here, since this thin cell's gap is wider or its own atoms hold it.", "With the passivant: In charge +1 the atoms ended in different forms in HSE06 and r²SCAN, so part of their difference is one of structure.", "With the passivant: In charge +2 it lies 0.0 Å into the 4H-SiC from interface 1, the Si face, (0001), of 4H-SiC under nitrided SiO₂.", "With the passivant: In charge +1 it lies 0.0 Å into the amorphous SiO₂ from interface 1, the Si face, (0001), of 4H-SiC under nitrided SiO₂.", "The interstitial H that some binding energies count from isn't at the named place in every charge. In HSE06 its charge −1 lies 7.1 Å into the 4H-SiC."], "conventions": "Edges, levels and orbitals count from each functional's own valence edge of 4H-SiC, where that layer comes nearest to the bare defect, though a lone interstitial inside that layer counts from the edge at its own place. A built-in field makes that edge vary with depth, which moves any energy that changes the charge. A binding energy is what it takes to remove the passivant, and a reaction energy is negative where passivation gives energy off. An energy at an edge or at mid-gap has the Fermi level there in 4H-SiC, and each defect in its lowest held charge. Atoms keep their numbers in the clean stack, added ones follow those, and z runs across the layers. Each near atom is at its periodic image nearest the defect, so a bond may cross the cell's edge. An IAO charge is an atom's charge in our DFT code's intrinsic atomic orbitals.", "band_edges_eV": {"HSE06": {"4H-SiC": {"valence": 0.0, "conduction": 3.13}, "amorphous SiO₂": {"valence": -2.54, "conduction": 4.93}}, "HISS": {"4H-SiC": {"valence": 0.0, "conduction": 3.67}, "amorphous SiO₂": {"valence": -2.92, "conduction": 5.62}}, "TASK": {"4H-SiC": {"valence": 0.0, "conduction": 2.96}, "amorphous SiO₂": {"valence": -2.37, "conduction": 6.12}}, "r²SCAN": {"4H-SiC": {"valence": 0.0, "conduction": 2.6}, "amorphous SiO₂": {"valence": -2.11, "conduction": 4.25}}, "G₀W₀ from HSE06, in the bulk crystal, on HSE06's scale, with no like correction to the defect's levels": {"known_error": "G₀W₀'s edges aren't shown to be better than the hybrids'. It has no vertex terms or vibrations, its gap of Si is 1.41 eV, or 26% over the 1.12 measured at room temperature, and a start from r²SCAN made seven crystals' gaps 6 to 15% narrower.", "4H-SiC": {"valence": -0.68, "conduction": 3.01}}}, "binding_energy_eV": {"against a free H atom": {"with both in charge +1": {"HSE06": 0.36, "HISS": 0.21, "r²SCAN": 0.14}, "with both in charge 0": {"HSE06": 2.33, "HISS": 2.43, "r²SCAN": 2.26}, "with both in charge −1": {"HSE06": 2.02, "HISS": 2.21, "r²SCAN": 2.05}, "at the valence edge": {"HSE06": 3.2, "HISS": 3.5, "r²SCAN": 2.8}, "at mid-gap": {"HSE06": 1.64, "HISS": 1.67, "r²SCAN": 1.5}, "at the conduction edge": {"HSE06": 2.07, "HISS": 2.21, "r²SCAN": 1.99}}, "against interstitial H, as found at one place 4.9 Å into the 4H-SiC": {"at the conduction edge, where HSE06 gives that the charge −1": {"HSE06": 0.84, "r²SCAN": 0.84}}}, "effect on the gap of 4H-SiC": {"bare, it has a deep level in the gap; with the passivant, it has a deep level in the gap": ["HSE06", "HISS", "TASK"], "bare, it has the charge +1 across the gap, as a fixed charge or an ionised donor; with the passivant, it has a deep level in the gap": ["r²SCAN"]}, "lowest_held_charges_as_the_Fermi_level_rises_through_that_gap": {"bare": {"HSE06": ["+1", "−1"], "HISS": ["+1", "−1"], "TASK": ["+1", "−1"], "r²SCAN": ["+1"]}, "passivated": {"HSE06": ["+2", "0"], "HISS": ["+2", "0", "−1"], "TASK": ["+2", "0", "−1"], "r²SCAN": ["+2", "0"]}}, "charge_transition_levels_eV": {"bare": {"+1/0, which are never the lowest together in HSE06": {"HSE06": 3.39, "HISS": 3.76, "TASK": 3.12, "r²SCAN": 2.87}, "+1/−1": {"HSE06": 3.13, "HISS": 3.55, "TASK": 2.8, "r²SCAN": 2.66}, "0/−1, which are never the lowest together in HSE06": {"HSE06": 2.87, "HISS": 3.35, "TASK": 2.48, "r²SCAN": 2.45}}, "passivated": {"+2/+1, which are never the lowest together in HSE06": {"HSE06": 2.85, "HISS": 3.29, "TASK": 2.66, "r²SCAN": 2.67}, "+2/0": {"HSE06": 2.13, "HISS": 2.41, "TASK": 1.79, "r²SCAN": 1.71}, "+1/0, which are never the lowest together in HSE06": {"HSE06": 1.42, "HISS": 1.53, "TASK": 0.92, "r²SCAN": 0.75}, "0/−1": {"HSE06": 3.18, "HISS": 3.57, "TASK": 2.94, "r²SCAN": 2.66}, "−1/−2": {"HSE06": 3.67, "HISS": 4.18, "TASK": 3.44, "r²SCAN": 3.1}}}, "agreement_of_the_functionals": {"spread_of_the_binding_energy_at_mid-gap": "0.17 eV, or 10% of HSE06's binding energy", "all_give_the_reaction_with_the_elements_one_sign": true}, "bare_at_mid-gap_in_HSE06": [{"charge": "+1", "net_spin_moment_mu_B": 0, "atoms": [{"atom": "N284", "bonds_angstrom": {"Si174": 1.876, "Si141": 1.894, "Si172": 1.929, "Si171": 1.993}, "bond_angles_degrees": [106.8, 108.4, 108.7, 108.9, 111.8, 112.1], "iao_charge": -0.94}], "new_bonds_angstrom": {"Si141–N284": 1.89, "Si171–N284": 1.99, "Si172–N284": 1.93, "Si174–N284": 1.88}, "largest_move_of_a_host_atom_angstrom": {"within 5 Å": 0.08, "beyond": 0.04}, "included_correction_for_periodic_images_eV": 0.09}], "passivated_in_HSE06": [{"charge": "+2", "net_spin_moment_mu_B": 0, "atoms": [{"atom": "N284", "bonds_angstrom": {"Si174": 1.886, "Si171": 1.92, "Si141": 1.926, "Si172": 1.928}, "bond_angles_degrees": [106.5, 109.2, 109.9, 110.1, 110.2, 110.9], "iao_charge": -0.94}, {"atom": "H285", "bonds_angstrom": {"N189": 1.035}, "iao_charge": 0.33}], "new_bonds_angstrom": {"Si141–N284": 1.93, "Si171–N284": 1.92, "Si172–N284": 1.93, "Si174–N284": 1.89, "N189–H285": 1.04}, "largest_move_of_a_host_atom_angstrom": {"within 5 Å": 0.15, "beyond": 0.08}, "included_correction_for_periodic_images_eV": 0.43, "near_atoms_angstrom": {"C153": [-0.69, -0.91, 0.18], "Si171": [0.99, -0.46, 0.73], "N284": [1.41, 1.31, 0.09], "Si138": [-0.69, -0.91, -1.8], "Si179": [-2.01, 0.41, 0.68], "Si141": [1.42, 1.32, -1.84], "Si172": [0.13, 2.57, 0.77], "N189": [1.18, -0.45, 2.64], "Si178": [-0.94, -2.81], "N185": [0.17, 2.16, 2.48], "H285": [2.08, -0.96, 2.77], "C134": [-2.39, -1.38, -2.42], "C163": [-3.68, -0.12, 0.03], "Si174": [3.14, 1.81, 0.64], "O255": [2.86, 1.72, 2.23], "C160": [-2.76, -3.13, 0.1], "C131": [1.86, 3.05, -2.38], "C151": [0.61, 4.31, 0.23], "Si176": [-4.0, -1.85, 0.65], "Si145": [-2.8, -3.12, -1.83]}}, {"charge": "+1", "net_spin_moment_mu_B": 1, "atoms": [{"atom": "N284", "bonds_angstrom": {"Si171": 1.874, "Si172": 1.888, "Si141": 1.913, "Si174": 1.916}, "bond_angles_degrees": [97.1, 110.2, 111.4, 111.9, 112.6, 112.7], "iao_charge": -0.97}, {"atom": "H285", "bonds_angstrom": {"N189": 1.035}, "iao_charge": 0.33}], "new_bonds_angstrom": {"Si141–N284": 1.91, "Si171–N284": 1.87, "Si172–N284": 1.89, "Si174–N284": 1.92, "N189–H285": 1.04}, "largest_move_of_a_host_atom_angstrom": {"within 5 Å": 0.17, "beyond": 0.05}, "hirshfeld_spins": {"Si174": 0.17, "Si141": 0.09, "Si146": 0.06, "Si147": 0.05}, "hyperfine_couplings_MHz": [{"atom": "Si174", "isotope": "Si-29", "isotropic": -70.2, "principal_values": [-110.3, -50.6, -49.7]}, {"atom": "N284", "isotope": "N-14", "isotropic": 59.1, "principal_values": [57.9, 58.2, 61.1]}, {"atom": "C161", "isotope": "C-13", "isotropic": 28.7, "principal_values": [26.7, 27.0, 32.4]}, {"atom": "Si147", "isotope": "Si-29", "isotropic": -21.4, "principal_values": [-23.6, -20.5, -20.1]}], "localised_orbitals": [{"eV": 2.39, "spin": "up", "filling": 1.0, "share_on_the_near_atoms": 0.43, "largest_shares": {"Si174": 0.17, "Si141": 0.08, "N284": 0.06, "Si146": 0.05}}], "included_correction_for_periodic_images_eV": 0.14}, {"charge": "0", "net_spin_moment_mu_B": 0, "atoms": [{"atom": "N284", "bonds_angstrom": {"Si141": 1.762, "Si174": 1.766, "Si172": 1.785}, "bond_angles_degrees": [112.1, 113.8, 117.9], "iao_charge": -1.08}, {"atom": "H285", "bonds_angstrom": {"C153": 1.098}, "iao_charge": 0.17}, {"atom": "C153", "bonds_angstrom": {"H285": 1.098, "Si179": 1.838, "Si138": 1.85, "Si171": 1.87}, "bond_angles_degrees": [92.2, 92.3, 99.2, 117.4, 119.4, 121.2], "iao_charge": -1.03, "iao_charge_in_the_clean_stack": -1.03}, {"atom": "Si178", "bonds_angstrom": {"C152": 1.858, "C181": 1.922, "C160": 2.166, "Si171": 2.337}, "bond_angles_degrees": [77.9, 94.5, 97.7, 104.2, 120.2, 135.6], "iao_charge": 0.68, "iao_charge_in_the_clean_stack": 0.99}], "new_bonds_angstrom": {"Si141–N284": 1.76, "C153–H285": 1.1, "Si171–Si178": 2.34, "Si172–N284": 1.79, "Si174–N284": 1.77}, "broken_bonds_angstrom": {"C153–Si178": 2.76}, "largest_move_of_a_host_atom_angstrom": {"within 5 Å": 0.91, "beyond": 0.26}, "localised_orbitals": [{"eV": 0.31, "spin": "both", "filling": 1.0, "share_on_the_near_atoms": 0.61, "largest_shares": {"Si178": 0.18, "Si171": 0.17, "C181": 0.12, "C153": 0.1}}], "included_correction_for_periodic_images_eV": 0.0}, {"charge": "−1", "net_spin_moment_mu_B": 1, "atoms": [{"atom": "N284", "bonds_angstrom": {"Si141": 1.758, "Si174": 1.766, "Si172": 1.784}, "bond_angles_degrees": [112.3, 113.8, 117.3], "iao_charge": -1.08}, {"atom": "H285", "bonds_angstrom": {"C153": 1.112}, "iao_charge": 0.19}, {"atom": "Si178", "bonds_angstrom": {"C152": 1.925, "C181": 1.927, "Si171": 2.316}, "bond_angles_degrees": [76.8, 89.9, 106.4], "iao_charge": 0.39, "iao_charge_in_the_clean_stack": 0.99}, {"atom": "C153", "bonds_angstrom": {"H285": 1.112, "Si179": 1.842, "Si138": 1.855, "Si171": 1.882}, "bond_angles_degrees": [94.5, 95.8, 97.9, 114.0, 120.5, 122.1], "iao_charge": -1.03, "iao_charge_in_the_clean_stack": -1.03}, {"atom": "C160", "bonds_angstrom": {"Si175": 1.803, "Si176": 1.803, "Si145": 1.826}, "bond_angles_degrees": [110.2, 110.9, 114.4], "iao_charge": -1.14, "iao_charge_in_the_clean_stack": -1.06}], "new_bonds_angstrom": {"Si141–N284": 1.76, "C153–H285": 1.11, "Si171–Si178": 2.32, "Si172–N284": 1.78, "Si174–N284": 1.77}, "broken_bonds_angstrom": {"C153–Si178": 2.89, "C160–Si178": 2.71}, "largest_move_of_a_host_atom_angstrom": {"within 5 Å": 1.18, "beyond": 0.21}, "hirshfeld_spins": {"Si178": 0.38, "C160": 0.15, "C181": 0.08}, "hyperfine_couplings_MHz": [{"atom": "Si178", "isotope": "Si-29", "isotropic": -728.9, "principal_values": [-823.8, -684.2, -678.6]}, {"atom": "C160", "isotope": "C-13", "isotropic": 146.4, "principal_values": [131.2, 131.3, 176.8]}, {"atom": "Si171", "isotope": "Si-29", "isotropic": -102.2, "principal_values": [-117.3, -95.2, -94.2]}, {"atom": "C181", "isotope": "C-13", "isotropic": 24.0, "principal_values": [14.5, 15.4, 42.1]}], "localised_orbitals": [{"eV": 0.79, "spin": "down", "filling": 1.0, "largest_shares": {"Si178": 0.18, "Si171": 0.14, "C181": 0.13, "C153": 0.07}}, {"eV": 0.9, "spin": "down", "filling": 1.0, "share_on_the_near_atoms": 0.64, "largest_shares": {"C160": 0.28, "Si178": 0.1, "C152": 0.08, "H285": 0.04}}, {"eV": 2.54, "spin": "up", "filling": 1.0, "share_on_the_near_atoms": 0.64, "largest_shares": {"Si178": 0.31, "C160": 0.18, "C181": 0.08, "Si171": 0.06}}], "included_correction_for_periodic_images_eV": 0.11}, {"charge": "−2", "net_spin_moment_mu_B": 0, "atoms": [{"atom": "N284", "bonds_angstrom": {"Si141": 1.751, "Si174": 1.764, "Si172": 1.782}, "bond_angles_degrees": [112.6, 113.8, 117.1], "iao_charge": -1.08}, {"atom": "H285", "bonds_angstrom": {"C153": 1.119}, "iao_charge": 0.2}, {"atom": "C153", "bonds_angstrom": {"H285": 1.119, "Si179": 1.843, "Si138": 1.859, "Si171": 1.895}, "bond_angles_degrees": [95.1, 97.0, 97.2, 112.2, 121.6, 122.4], "iao_charge": -1.03, "iao_charge_in_the_clean_stack": -1.03}, {"atom": "Si178", "bonds_angstrom": {"C181": 1.973, "C152": 2.002, "Si171": 2.327}, "bond_angles_degrees": [74.6, 84.5, 103.5], "iao_charge": 0.12, "iao_charge_in_the_clean_stack": 0.99}, {"atom": "C160", "bonds_angstrom": {"Si176": 1.768, "Si145": 1.776, "Si175": 1.791}, "bond_angles_degrees": [113.0, 113.2, 115.3], "iao_charge": -1.23, "iao_charge_in_the_clean_stack": -1.06}], "new_bonds_angstrom": {"Si141–N284": 1.75, "C153–H285": 1.12, "Si171–Si178": 2.33, "Si172–N284": 1.78, "Si174–N284": 1.76}, "broken_bonds_angstrom": {"C153–Si178": 2.99, "C160–Si178": 2.92}, "largest_move_of_a_host_atom_angstrom": {"within 5 Å": 1.18, "beyond": 1.4}, "localised_orbitals": [{"eV": 1.61, "spin": "both", "filling": 1.0, "share_on_the_near_atoms": 0.64, "largest_shares": {"C160": 0.3, "Si178": 0.1, "C152": 0.07, "C157": 0.05}}, {"eV": 3.38, "spin": "both", "filling": 1.0, "share_on_the_near_atoms": 0.61, "largest_shares": {"Si178": 0.31, "C160": 0.14, "C181": 0.08, "Si171": 0.06}}], "included_correction_for_periodic_images_eV": 0.41}], "hydrogen's_vibrations_in_r²SCAN": {"charge": "+2", "stretches_with_only_that_bond's_atoms_moving_per_cm": [{"bond": "N189–H285", "length_angstrom": 1.037, "with_H": {"harmonic": 3167, "anharmonic_fundamental": 2950}, "with_D": {"harmonic": 2314, "anharmonic_fundamental": 2199}}], "harmonic_modes_of_its_H_with_all_other_atoms_held_per_cm": [1049, 1190, 3067], "their_zero_point_energy_eV": {"H": 0.329, "D": 0.233}}, "higher_forms_with_the_passivant": {"charge +2": {"r²SCAN": [{"eV_higher": 0.15, "net_spin_moment_mu_B": 0, "new_bonds_angstrom": {"Si141–N284": 1.95, "Si171–N284": 1.99, "Si172–N284": 1.88, "Si174–N284": 1.89, "N185–H285": 1.03}}, {"eV_higher": 0.68, "net_spin_moment_mu_B": 0, "new_bonds_angstrom": {"Si141–N284": 1.92, "Si171–N284": 1.97, "Si172–N284": 1.93, "Si174–N284": 1.87, "O241–H285": 1.03}}, {"eV_higher": 0.97, "net_spin_moment_mu_B": 0, "new_bonds_angstrom": {"Si141–N284": 1.96, "Si171–N284": 2.0, "Si172–N284": 1.94, "Si174–N284": 1.83, "Si195–O278": 1.99, "O255–H285": 0.97}}, {"eV_higher": 1.39, "net_spin_moment_mu_B": 0, "new_bonds_angstrom": {"Si138–H285": 1.83, "Si141–N284": 1.9, "C153–H285": 1.11, "Si171–N284": 2.01, "Si172–N284": 1.94, "Si174–N284": 1.89}, "broken_bonds_angstrom": {"Si138–C153": 2.91}}, {"eV_higher": 1.55, "net_spin_moment_mu_B": 0, "new_bonds_angstrom": {"Si141–N284": 1.92, "C153–H285": 1.13, "Si171–N284": 1.94, "Si172–N284": 1.93, "Si174–N284": 1.88, "Si178–H285": 1.76}, "broken_bonds_angstrom": {"C153–Si178": 2.63}}, {"eV_higher": 1.61, "net_spin_moment_mu_B": 0, "new_bonds_angstrom": {"Si141–N284": 1.86, "Si172–N284": 1.9, "Si174–N284": 1.87, "N284–H285": 1.03}}, {"eV_higher": 1.95, "net_spin_moment_mu_B": 0, "new_bonds_angstrom": {"C96–Si141": 2.25, "Si171–N284": 1.95, "Si172–N284": 1.91, "Si174–N284": 1.88, "N284–H285": 1.02}}, {"eV_higher": 2.07, "net_spin_moment_mu_B": 0, "new_bonds_angstrom": {"C124–H285": 1.11, "Si138–H285": 1.77, "Si141–N284": 1.88, "Si171–N284": 2.01, "Si172–N284": 1.94, "Si174–N284": 1.89}}]}, "charge +1": {"HSE06": [{"eV_higher": 0.38, "net_spin_moment_mu_B": 1, "new_bonds_angstrom": {"Si141–N284": 1.9, "C153–H285": 1.12, "Si171–N284": 1.95, "Si172–N284": 1.92, "Si174–N284": 1.86, "Si178–H285": 1.77}, "broken_bonds_angstrom": {"C153–Si178": 2.83}}], "r²SCAN": [{"eV_higher": 0.09, "net_spin_moment_mu_B": 1, "new_bonds_angstrom": {"Si141–N284": 1.82, "Si171–H285": 1.73, "Si172–N284": 1.87, "Si174–N284": 1.84, "N284–H285": 1.13}}, {"eV_higher": 0.18, "net_spin_moment_mu_B": 1, "new_bonds_angstrom": {"Si141–N284": 1.8, "C153–H285": 1.1, "Si172–N284": 1.82, "Si174–N284": 1.8}, "broken_bonds_angstrom": {"C153–Si178": 2.67}}, {"eV_higher": 0.6, "net_spin_moment_mu_B": 1, "new_bonds_angstrom": {"Si138–H285": 1.69, "Si141–N284": 1.92, "C153–H285": 1.19, "Si171–N284": 2.06, "Si172–N284": 1.92, "Si174–N284": 1.88}, "broken_bonds_angstrom": {"Si138–C153": 2.88}}, {"eV_higher": 0.73, "net_spin_moment_mu_B": 1, "new_bonds_angstrom": {"Si138–H285": 1.84, "Si141–N284": 1.91, "Si171–N284": 2.02, "Si172–N284": 1.91, "Si174–N284": 1.87}}]}, "charge 0": {"r²SCAN": [{"eV_higher": 0.04, "net_spin_moment_mu_B": 0, "new_bonds_angstrom": {"Si141–N284": 1.92, "Si141–H285": 1.75, "Si171–N284": 1.91, "Si172–N284": 1.97, "Si172–H285": 1.7, "Si174–N284": 1.84}}, {"eV_higher": 0.09, "net_spin_moment_mu_B": 0, "new_bonds_angstrom": {"Si141–N284": 1.77, "C153–H285": 1.08, "Si171–Si178": 2.29, "Si172–N284": 1.8, "Si174–N284": 1.75}, "broken_bonds_angstrom": {"C153–Si178": 2.88}}, {"eV_higher": 0.13, "net_spin_moment_mu_B": 0, "new_bonds_angstrom": {"Si141–N284": 1.91, "Si141–H285": 1.75, "Si171–N284": 2.0, "Si171–H285": 1.8, "Si172–N284": 1.88, "Si174–N284": 1.85}}, {"eV_higher": 0.94, "net_spin_moment_mu_B": 0, "new_bonds_angstrom": {"Si141–N284": 1.79, "Si171–N284": 1.81, "Si174–N284": 1.77, "N185–H285": 1.03}}, {"eV_higher": 0.98, "net_spin_moment_mu_B": 0, "new_bonds_angstrom": {"Si141–N284": 1.79, "Si171–N284": 1.77, "Si174–N284": 1.77, "N189–H285": 1.03}}, {"eV_higher": 1.98, "net_spin_moment_mu_B": 0, "new_bonds_angstrom": {"Si141–N284": 1.81, "Si171–N284": 1.82, "Si174–N284": 1.73, "O255–H285": 0.97}}]}}, "run_times": ["r²SCAN relaxation in our DFT code, 20 runs (283 to 284 atoms): 42 to 168 s each on 16 vCPUs (AMD EPYC).", "search of the defect's forms with the learned potential PET-MAD, 6 runs (283 to 284 atoms): 327 to 1,181 s each on 16 vCPUs (AMD EPYC).", "r²SCAN single point with a search for lower states in our DFT code, 4 runs (283 to 284 atoms): 96 to 129 s each on 16 vCPUs (AMD EPYC).", "r²SCAN rough single points on the proposed forms in our DFT code, 16 runs (283 to 284 atoms): 34 to 204 s each on 16 vCPUs (AMD EPYC, AMD EPYC 9755, Intel Xeon, Intel Xeon 6975P-C, Intel Xeon Platinum 8259CL).", "r²SCAN relaxation in our DFT code, 55 runs (283 to 284 atoms): 10 to 33 s each on one H100.", "relaxations with a learned potential, and not DFT, 23 runs (283 to 284 atoms): 7 to 20 s each on one shared H100.", "r²SCAN single point with a search for lower states in our DFT code, 9 runs (283 to 284 atoms): 11 to 28 s each on one H100.", "HSE06 relaxation in our DFT code, 6 runs (283 to 284 atoms): 188 to 584 s each on 16 vCPUs (AMD EPYC).", "HSE06 single point with a search for lower states in our DFT code, 10 runs (283 to 284 atoms): 31 to 52 s each on one H100.", "HSE06 relaxation in our DFT code, 13 runs (283 to 284 atoms): 16 to 86 s each on one H100.", "HISS single point with a search for lower states in our DFT code, 8 runs (283 to 284 atoms): 49 to 70 s each on one H100.", "HISS single point with a search for lower states in our DFT code (283 atoms): 56 s on one H200.", "TASK single point with a search for lower states in our DFT code, 8 runs (283 to 284 atoms): 13 to 15 s each on one H100.", "TASK single point with a search for lower states in our DFT code (283 atoms): 86 s on 16 vCPUs (AMD EPYC).", "r²SCAN displacements of hydrogen in our DFT code (284 atoms): 740 s on 16 vCPUs (AMD EPYC 9755).", "HSE06 relaxation in our DFT code (284 atoms): 21 s on one H200.", "HSE06 single point with a search for lower states in our DFT code, 2 runs (284 atoms): 29 to 39 s each on one H200."]}